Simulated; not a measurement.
{"formula": "Pt5InP", "space_group": "P4/mmm", "property": "dilute substitutional solute", "of": {"solute": "Cu"}, "method": {"name": "r²SCAN supercell, relaxed in a fixed cell and corrected for its strain", "program": "dft", "known_error": "In pure non-magnetic metals, plain r²SCAN missed 22 measured heats of solution by 0.13 eV on average and up to 0.5, 32 changes of volume by 0.6 Å³ and up to 3.8, with transition metals' the worst, and 18 bindings with a vacancy by 0.07 eV and up to 0.2, and all three heats at saturation were 0.3 to 0.7 eV too high; no compound was checked."}, "notes": ["One atom of Cu took the place of one of In or Pt or P in a supercell of 56 atoms that repeats every 10.6 Å, and the atoms were relaxed in the fixed cell. Each of four unlike sites was calculated.", "An element's sites are numbered in the order in which the structure lists them.", "The values leave out spin–orbit coupling."], "structure": {"cell": {"a": 3.963, "c": 7.025}, "sites": [["Pt", "1a", 0, 0, 0], ["Pt", "4i", 0, 0.5, 0.2977], ["In", "1c", 0.5, 0.5, 0], ["P", "1b", 0, 0, 0.5]], "relaxed_in": "r²SCAN", "starting_structure": "a calculated one from the Materials Project"}, "values": {"replaces": "In", "heat_of_solution_from_its_element_eV": -0.63, "chemical_potential_of_the_replaced_atom_for_that_heat_from_its_element_eV": -2.02, "heat_of_solution_at_saturation_eV": -0.11, "change_of_volume_Å3_per_solute_atom": -6.5}, "ground_state": {"method": "r²SCAN", "program": "dft", "energy_above_hull_meV_per_atom": 0, "magnetic_order": "none"}, "notes_on_the_results": {"notes": ["Its heat of solution on In is −0.63 eV, counted from fcc Cu (space group Fm-3m), so dissolving it gives off heat. That is for the growth of the host that favours the solute most, with a chemical potential, counted from the element at 0 K, of −2.02 eV for In, in equilibrium with elemental Pt and solid Pt₅P₂ from the Materials Project. The heat would be 0.09 eV on Pt2, 0.14 eV on P and 0.20 eV on Pt1, in the growth that favours each. So those differences needn't be site preferences. The Cu prefers the site of In to that of Pt2 by 1.03 eV where the host is grown poorest in In, the site of Pt2 to that of In by 0.30 eV where it is poorest in Pt, and the site of In to that of P by 0.49 eV where it is poorest in P. At saturation the heat on In is −0.11 eV, with chemical potentials, counted from the elements at 0 K, of −0.27 eV for Cu and −1.77 eV for In, in equilibrium with solid Pt₅P₂ from the Materials Project, solid Pt₃Cu from Alexandria and solid PtCu from the Materials Project. That heat depends on how stable solid Pt₃Cu really is, for which only a predicted structure was used. With little or no cost even then, it may dissolve far beyond the dilute limit, or form a compound that isn't listed.", "With the Cu on In, relaxing moves the nearest atoms: 12 Pt by 0.04 Å inwards. The Cu stays on the site, and as nearest neighbours has 12 Pt at 2.76 to 2.84 Å. By the cell's stress and the host's bulk modulus, each atom of Cu would shrink the crystal by 6.5 Å³, or 41% of a mean atom's volume. For the fixed cell's strain, 0.02 eV has been taken off its energy there. The Cu has next to no moment.", "On Pt2 the Cu would change the volume by −2.0 Å³, and has 2 P at 2.51 Å, 7 Pt at 2.72 to 2.81 Å and 2 In at 2.85 Å. On P it would change the volume by +1.1 Å³, and has 8 Pt at 2.49 Å. On Pt1 it would change the volume by −2.3 Å³, and has 4 In at 2.80 Å and 8 Pt at 2.84 Å.", "No site between the atoms was calculated. Each cell was relaxed again after the Cu had been pushed 0.3 Å off its place, so that no symmetry could hold it. That gained no more than 0.02 eV. A lower form may still have been missed. Zero-point motion and the entropy of vibrations are left out."]}, "run_times": {"this_property": ["Choice of a supercell: 2 s on 16 vCPUs (AMD EPYC).", "r²SCAN single point, 3 runs (7 atoms, 1,536 k-points): 19 to 25 s each on 4 vCPUs (AMD EPYC), summing to 63 s.", "r²SCAN single point, 8 runs (56 atoms): from 25 s (16 k-points, spin-polarised) to 2.4 min (192 k-points) on 16 vCPUs (AMD EPYC), summing to 7.5 min.", "r²SCAN relaxation in a fixed cell, 12 runs (56 atoms, 16 k-points): from 18 s (4 steps) to 62 s (5 steps) on 16 vCPUs (AMD EPYC), summing to 6.9 min.", "Together these used 3.9 vCPU-hours.", "Its runs, timed or not, include those on the perfect crystal, but not any shared ones behind its elements' energies and its competing phases."]}}